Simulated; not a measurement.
{"formula": "CdP2", "space_group": "I4_122", "property": "Raman spectrum", "method": {"name": "harmonic modes at Γ, from force constants, Born charges and Raman tensors by perturbation theory in r²SCAN, with Placzek's formula for a powder's areas at 532 nm and 300 K, off resonance", "program": "The DFT code, with our own scripts for the modes, their symmetries and their areas", "known_error": "In our tests on 40 insulators, half of 110 measured Raman lines were met within 1.4%, and nine in ten within 7%; the line of largest area was the one that is measured strongest in 8 of 10 crystals (whose spectra we took from memory), and no efficiency was set against a measured one."}, "notes": ["Strongest means of largest area. Widths aren't calculated, and a narrow line may stand taller.", "Only a few kinds of bond are examined in naming a mode's motion, so it may also stretch others.", "Polar modes are given at their transverse frequencies, with only the Raman area that is scattered within about 15 cm⁻¹ of those. Their longitudinal and oblique waves scatter at other frequencies, and are left out of the lines, the total and the shares.", "Stability away from Γ wasn't calculated."], "caution": "Some of these results are doubtful; see the notes after them.", "values": {"lines_allowed_by_symmetry": 9, "strongest_line_cm-1": 398, "strongest_line_percent_of_area": 36, "strongest_line_efficiency_1e-9_per_cm_per_sr": 1500, "total_efficiency_1e-9_per_cm_per_sr": 4100, "lines": [{"frequency_cm-1": 66, "symmetry": "E", "area_percent_of_strongest": 6, "kinetic_energy_and_motion": "Cd 76%, P 24%"}, {"frequency_cm-1": 115, "symmetry": "B1", "area_percent_of_strongest": 1, "kinetic_energy_and_motion": "Cd 99%"}, {"frequency_cm-1": 156, "symmetry": "E", "area_percent_of_strongest": 5, "kinetic_energy_and_motion": "Cd 56%, P 44%"}, {"frequency_cm-1": 258, "symmetry": "B1", "area_percent_of_strongest": "<1", "kinetic_energy_and_motion": "P 99%"}, {"frequency_cm-1": 313, "symmetry": "B2", "area_percent_of_strongest": 99, "kinetic_energy_and_motion": "P 100%"}, {"frequency_cm-1": 329, "symmetry": "E", "area_percent_of_strongest": 4, "kinetic_energy_and_motion": "P 97%"}, {"frequency_cm-1": 398, "symmetry": "A1", "area_percent_of_strongest": 100, "kinetic_energy_and_motion": "P 100%; stretches P–P"}, {"frequency_cm-1": 433, "symmetry": "E", "area_percent_of_strongest": 51, "kinetic_energy_and_motion": "P 100%; stretches P–P"}, {"frequency_cm-1": 447, "symmetry": "B2", "area_percent_of_strongest": 9, "kinetic_energy_and_motion": "P 100%; stretches P–P"}], "optical_modes_by_where_symmetry_allows_them": {"Raman": "A1 + 2B1 + 2B2", "infrared": "2A2", "Raman and infrared": "4E"}, "mean_electronic_permittivity": 9.92}, "measured": ["Measured on CdP2 (tetragonal): electronic permittivity 8.1 (single crystal, in the basal plane, 300 K, infrared reflectivity oscillator fit)."], "structure": {"cell": {"a": 7.75, "c": 4.481}, "sites": [["Cd", "4a", 0, 0, 0], ["P", "8f", 0.4234, 0.25, 0.125]], "relaxed_in": "r²SCAN", "starting_structure": "a calculated one from the Alexandria database"}, "ground_state": {"method": "r²SCAN", "program": "dft", "energy_above_hull_meV_per_atom": 20, "magnetic_order": "none"}, "notes_on_the_results": {"notes": ["The line at 313 cm⁻¹ is 99% as strong as the strongest, so a small error could make them change places.", "In the vibration at 398 cm⁻¹, with the largest move of an atom taken as 0.1 Å, the first-order changes of length include +0.12 Å for P–P (2.21 Å long) and −0.02 Å for Cd–P (2.63 Å long).", "With a least direct gap of only 1.77 eV in r²SCAN, the Raman strengths are rough, and in our test a gap of 1.2 eV gave ZnO the wrong strongest line. They grow fast as a gap narrows, so any error in the gap shows in them, and a laser of 2.33 eV that is near the real gap, or above it, gives other strengths, by resonance.", "The remaining notes are on the crystal's structure and ground state.", "The crystal lies 20 meV per atom above another structure of this formula, one from the Materials Project in space group P4_12_12.", "At its size, the gap in r²SCAN is typically 20 to 40% too narrow, by our tests, and can be under half the real one."]}, "run_times": {"this_property": ["r²SCAN DFPT Γ-point phonons, permittivity and Born charges with their ground state (6 atoms, 108 k-points, 9×9×9 k-mesh for the density and further k-points of its own for the field's response): 92 s on 4 vCPUs (AMD EPYC).", "r²SCAN DFPT Raman tensors and χ⁽²⁾ with their ground state (6 atoms, 5×5×5 k-mesh, 11×11×11 k-mesh for the density and further k-points of its own for the field's response): 85 s on 16 vCPUs (AMD EPYC).", "Together these used 29 vCPU-minutes."]}}